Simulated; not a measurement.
{"formula": "Zr2Nb4C3As3", "space_group": "C2/c", "property": "Bader charges", "method": {"name": "r²SCAN, with Bader's analysis of the density", "program": "our DFT code", "known_error": "In our tests on over 100 crystals, our DFT code's and VASP's mean charges of an element differed by 0.01 e in the median, and by about 0.3 e at most, in perchlorates, where our DFT code's match a calculation with all the electrons."}, "notes": ["A Bader charge is not an oxidation state: in a salt it's usually smaller, and in an alloy it also counts how the atoms share the space.", "Our own script averages the atoms' charges, and gives any maximum of the density on a bond between two like atoms of a non-metal or metalloid to those atoms.", "Electrons between the atoms, as in an electride, count as an atom's unless the density has a maximum there."], "values": {"mean_charges_e": {"Zr": 1.77, "Nb": 1.49, "C": -1.95, "As": -1.22}, "mean_basin_volumes_Å3": {"Zr": 12.3, "Nb": 12.9, "C": 13.0, "As": 21.5}}, "structure": {"cell": {"a": 10.135, "b": 5.857, "c": 12.575, "beta": 105.57}, "sites": [["Zr", "8f", 0.0484, 0.0824, 0.8976], ["Nb", "8f", 0.1144, 0.4153, 0.093], ["Nb", "8f", 0.2196, 0.4175, 0.407], ["C", "4c", 0.25, 0.25, 0], ["C", "8f", 0.0842, 0.2525, 0.4999], ["As", "4e", 0, 0.5712, 0.25], ["As", "8f", 0.173, 0.0901, 0.2501]], "relaxed_in": "r²SCAN", "starting_structure": "a calculated one from the Open Quantum Materials Database"}, "ground_state": {"method": "r²SCAN", "program": "our DFT code", "energy_above_hull_meV_per_atom": 9, "magnetic_order": "none"}, "run_times": {"this_property": ["Our DFT code, r²SCAN single point with Bader charges (24 atoms, 288 k-points): 62 s on 16 vCPUs (Intel Xeon)."]}}